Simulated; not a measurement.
{"material": "amorphous Sn₅₉Hf₂₉In₁₂ oxide", "family": "amorphous oxide semiconductors", "design": {"base": "Sn", "second": "In", "second_percent": 12, "third": "Hf", "third_percent": 29, "fourth": null, "fourth_percent": 0}, "nominal_atomic_percent": {"Hf": 9.86, "In": 4.08, "O": 65.99, "Sn": 20.07}, "method": "One cell of this glass, which learned potentials quenched from the melt and DFT then relaxed. One cell's values scatter about the glass's. Springs kept the hot anions from pairing. So fast a quench leaves more disorder than a real glass has, and the composition may really crystallise or unmix. VASP then calculated the cells in r²SCAN+rVV10 at one k-point, without spin. A cell counts as relaxed if no force is over 0.15 eV/Å. A learned potential proposes how the ions follow a strain or a field, and directions in which it slides are pinned. That can leave one cell's modulus a fifth too high. The moduli are Voigt's averages, an upper bound. Neighbours are counted within 1.32 times the cation's usual distance to its three nearest anions, and their means are over the cations. The mean bond length averages each kind of bond's median. The formation energy is from the elements' crystals and molecules, whose runs had their own cutoff and k-meshes, with no correction. The electrons' responses are plain r²SCAN's. The spectrum is of independent electrons on a finer mesh, with the empty bands raised by HSE06's shift. Tauc's line is fitted where α is 30,000 to 200,000 per cm, and no gap is given where it ends well below the cells' lowest transitions. The index is at 633 nm, from ε∞ in a finite field, with that spectrum's dispersion.", "check_against_measurements": {"summary": "Against measurements on dense films and bulk glasses of oxides and oxynitrides, this method's mean error, and its root-mean-square error in a change, were: density 1% low and 5% (45 cases); Young's modulus 18% low and 21% (29 cases); index 1% high and 3% (34 cases); dielectric constant κ 3% low and 37% (76 cases); Tauc gap 13% low and 23% (31 cases, and 1 with no value). Over amorphous materials of all sorts, they were 1% high and 2% for 50 bond lengths, and 1% high and 13% for 53 coordination numbers. No formation energy or thermal conductivity was compared.", "properties": {"density": {"bar": "met", "least_change_taken_as_resolved": "12%"}, "Young's modulus": {"bar": "missed, with an error in a change of 21% (23% among films), against a bar of 11% and 64% for predicting no change", "least_change_taken_as_resolved": "26%"}, "refractive index": {"bar": "missed, with an error in a change of 4.1% among films, against a bar of 3.5% and 19% for predicting no change", "least_change_taken_as_resolved": "7%"}, "dielectric constant κ": {"bar": "missed, with an error in a change of 37% (45% among films), against a bar of 15% and 90% for predicting no change", "least_change_taken_as_resolved": "57%"}, "mean bond length": {"bar": "missed, with an error in a change of 2.7% among films, against a bar of 2% and 22% for predicting no change", "least_change_taken_as_resolved": "4%"}, "mean coordination number": {"bar": "missed, with an error in a change of 13% (15% among films), against a bar of 10% and 69% for predicting no change", "least_change_taken_as_resolved": "17%"}}}, "atoms_in_the_cell": {"Hf": 10, "In": 4, "O": 66, "Sn": 20}, "density_g_per_cm3": 7.612, "youngs_modulus_gpa": 161.468, "mean_coordination": 6.206, "mean_bond_length_angstrom": 2.102, "formation_energy_ev_per_atom": -2.366, "bulk_modulus_gpa": 141.735, "shear_modulus_gpa": 61.623, "failures": [], "structure_from_the_learned_potential": {"cubic_cell_side_angstrom": 10.738, "positions_angstrom": {"Hf": [[7.382, 2.249, 7.092], [1.43, 5.111, 6.218], [2.828, 1.505, 1.21], [6.024, 3.28, 2.278], [6.842, 6.179, 8.024], [7.546, 8.512, 10.615], [4.409, 1.434, 6.941], [5.015, 6.448, 0.349], [6.43, 4.678, 5.238], [2.991, 3.739, 3.629]], "In": [[8.11, 5.568, 1.143], [2.412, 3.434, 9.39], [9.911, 8.506, 2.214], [0.736, 0.756, 3.543]], "O": [[0.857, 7.02, 9.653], [7.671, 4.476, 3.112], [10.314, 4.854, 1.703], [5.736, 4.727, 0.984], [10.483, 5.168, 4.672], [6.896, 6.477, 10.092], [5.35, 8.657, 10.697], [6.619, 7.153, 1.596], [5.911, 2.125, 8.427], [1.678, 2.408, 2.767], [4.742, 0.443, 1.054], [2.534, 4.881, 7.891], [1.084, 0.129, 5.471], [2.022, 3.311, 5.404], [2.57, 1.975, 7.756], [5.031, 4.173, 3.9], [9.908, 10.48, 2.708], [2.357, 10.558, 10.708], [9.597, 1.12, 0.264], [5.756, 6.717, 4.25], [9.115, 7.367, 0.66], [5.606, 3.01, 6.198], [5.38, 8.556, 6.621], [4.12, 2.679, 2.271], [0.11, 6.502, 6.876], [4.043, 1.183, 4.928], [9.439, 2.394, 2.419], [5.321, 5.652, 6.66], [8.926, 6.295, 8.606], [0.889, 9.057, 7.729], [8.704, 7.437, 3.565], [7.731, 9.519, 1.731], [6.886, 1.457, 3.303], [8.395, 0.323, 7.292], [3.13, 10.21, 6.988], [2.213, 5.208, 2.373], [8.022, 3.358, 5.458], [0.414, 4.417, 9.878], [2.673, 7.227, 6.788], [8.645, 4.024, 10.556], [10.347, 2.078, 4.923], [4.785, 6.703, 8.934], [6.912, 2.071, 0.846], [0.105, 3.76, 7.211], [1.336, 2.391, 0.17], [0.629, 7.92, 4.544], [2.956, 5.592, 10.529], [6.172, 0.445, 6.291], [8.925, 2.361, 8.49], [7.311, 10.644, 10.022], [7.206, 9.581, 4.631], [3.208, 8.398, 4.501], [4.612, 0.081, 8.788], [7.467, 4.306, 7.889], [5.199, 9.453, 3.028], [7.773, 6.204, 6.017], [0.969, 7.545, 1.782], [3.682, 7.494, 1.74], [9.395, 9.198, 9.589], [7.011, 8.444, 8.448], [0.39, 0.821, 8.358], [3.067, 8.587, 9.255], [9.147, 8.474, 6.597], [2.488, 10.554, 2.474], [3.929, 2.399, 10.345], [2.877, 5.705, 4.736]], "Sn": [[9.424, 4.325, 8.656], [8.249, 0.755, 1.823], [5.631, 0.244, 4.265], [1.81, 9.046, 5.914], [1.023, 5.836, 0.644], [10.201, 7.813, 8.36], [7.378, 9.467, 6.637], [6.776, 8.146, 3.278], [0.798, 1.906, 6.572], [2.119, 10.428, 8.76], [5.674, 1.221, 10.179], [9.394, 3.615, 4.02], [3.854, 9.456, 1.388], [4.945, 8.859, 8.631], [4.365, 7.088, 5.621], [10.25, 3.062, 0.651], [9.216, 0.447, 9.144], [2.232, 7.068, 3.268], [9.549, 6.91, 5.321], [2.679, 6.682, 8.78]]}}, "structure_relaxed_by_dft": {"cubic_cell_side_angstrom": 10.737, "positions_angstrom": {"Hf": [[7.379, 2.257, 7.086], [1.421, 5.115, 6.215], [2.822, 1.498, 1.209], [6.015, 3.277, 2.281], [6.832, 6.184, 8.024], [7.554, 8.512, 10.608], [4.407, 1.446, 6.94], [5.02, 6.435, 0.352], [6.43, 4.686, 5.229], [2.996, 3.713, 3.647]], "In": [[8.12, 5.569, 1.16], [2.411, 3.427, 9.379], [9.928, 8.505, 2.215], [0.726, 0.751, 3.545]], "O": [[0.868, 7.027, 9.657], [7.662, 4.475, 3.127], [10.315, 4.864, 1.706], [5.751, 4.715, 0.972], [10.477, 5.165, 4.68], [6.902, 6.486, 10.094], [5.356, 8.644, 10.692], [6.62, 7.146, 1.596], [5.891, 2.134, 8.416], [1.666, 2.408, 2.765], [4.735, 0.435, 1.041], [2.528, 4.881, 7.886], [1.074, 0.123, 5.475], [2.014, 3.298, 5.419], [2.568, 1.969, 7.759], [5.026, 4.184, 3.89], [9.889, 10.477, 2.721], [2.351, 10.548, 10.7], [9.581, 1.125, 0.265], [5.767, 6.722, 4.257], [9.123, 7.372, 0.662], [5.605, 3.025, 6.193], [5.386, 8.552, 6.621], [4.12, 2.657, 2.285], [0.11, 6.508, 6.876], [4.038, 1.22, 4.915], [9.427, 2.399, 2.426], [5.321, 5.653, 6.656], [8.925, 6.295, 8.613], [0.893, 9.055, 7.728], [8.704, 7.437, 3.557], [7.708, 9.526, 1.717], [6.891, 1.467, 3.31], [8.391, 0.336, 7.283], [3.138, 10.21, 6.971], [2.212, 5.188, 2.375], [8.026, 3.368, 5.469], [0.416, 4.428, 9.877], [2.678, 7.227, 6.784], [8.645, 4.019, 10.568], [10.336, 2.071, 4.926], [4.791, 6.696, 8.932], [6.907, 2.062, 0.85], [0.103, 3.761, 7.215], [1.329, 2.388, 0.169], [0.633, 7.906, 4.544], [2.969, 5.604, 10.533], [6.166, 0.453, 6.29], [8.917, 2.363, 8.487], [7.304, 10.639, 9.997], [7.207, 9.589, 4.628], [3.212, 8.39, 4.49], [4.618, 0.08, 8.774], [7.459, 4.307, 7.892], [5.192, 9.458, 3.032], [7.776, 6.208, 6.022], [0.99, 7.55, 1.78], [3.7, 7.479, 1.749], [9.391, 9.2, 9.588], [7.021, 8.437, 8.439], [0.384, 0.82, 8.354], [3.076, 8.586, 9.239], [9.145, 8.481, 6.595], [2.487, 10.545, 2.477], [3.921, 2.392, 10.349], [2.875, 5.685, 4.744]], "Sn": [[9.417, 4.326, 8.666], [8.246, 0.757, 1.828], [5.622, 0.257, 4.259], [1.813, 9.044, 5.907], [1.031, 5.84, 0.642], [10.202, 7.812, 8.366], [7.383, 9.474, 6.629], [6.776, 8.155, 3.272], [0.791, 1.903, 6.574], [2.125, 10.422, 8.748], [5.675, 1.225, 10.172], [9.389, 3.611, 4.03], [3.857, 9.447, 1.39], [4.958, 8.859, 8.634], [4.368, 7.09, 5.62], [10.25, 3.062, 0.666], [9.211, 0.45, 9.141], [2.243, 7.05, 3.268], [9.544, 6.92, 5.319], [2.688, 6.681, 8.776]]}}, "run_times": ["melt and quench on the learned potential PET-MAD-S 1.6 (with VASP's single points, to correct its pressure), 6 runs (97 to 100 atoms): 3,299 to 4,560 s each on 16 vCPUs (AMD EPYC, Intel Xeon).", "r²SCAN+rVV10 relaxation in VASP, 6 runs (97 to 100 atoms): 610 to 2,927 s each on 16 vCPUs (AMD EPYC).", "r²SCAN response to a field in VASP, 4 runs (100 atoms): 1,205 to 3,158 s each on 16 vCPUs (AMD EPYC, Intel Xeon).", "r²SCAN+rVV10 force constants in VASP, 4 runs (100 atoms): 871 to 1,777 s each on 16 vCPUs (AMD EPYC, Intel Xeon).", "r²SCAN+rVV10 elastic constants in VASP, 4 runs (100 atoms): 1,147 to 2,615 s each on 16 vCPUs (AMD EPYC).", "HSE06 levels in VASP, 4 runs (100 atoms): 205 to 464 s each on 16 vCPUs (AMD EPYC, Intel Xeon).", "r²SCAN optical spectrum in VASP, 4 runs (100 atoms): 1,673 to 2,223 s each on 16 vCPUs (AMD EPYC, Intel Xeon).", "r²SCAN+rVV10 elastic constants in VASP, with no result, 2 runs: 1,741 to 3,000 s each on 16 vCPUs (AMD EPYC)."]}